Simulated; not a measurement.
{"formula": "C16H18O3", "space_group": "P2_1", "property": "effective masses", "method": {"name": "r²SCAN+rVV10 without spin–orbit coupling or phonons, as the bare bands' conductivity masses, averaged over each edge's carriers at 300 K", "program": "The DFT code and BoltzTraP2 26.3.1"}, "notes": ["A carrier's mass is the harmonic mean over directions.", "The distance to the next band is the least at one k-point, among the states within 0.1 eV of the edge.", "Values are capped at 50 mₑ. A heavier mass is only rough, and the interpolation's noise can make it far too light.", "Coordinates of k are in the reciprocal axes of the conventional cell.", "The remaining notes are on the crystal's structure and ground state.", "In a crystal of molecules, the gap in r²SCAN+rVV10 was typically 35 to 45% narrower than by G₀W₀ in our tests."], "caution": "Some of these results are doubtful; see the notes after them.", "structure": {"cell": {"a": 8.648, "b": 5.01, "c": 14.232, "beta": 104.68}, "sites": [["C", "2a", 0.0095, 0, 0.1743], ["C", "2a", 0.0285, 0.1694, 0.706], ["C", "2a", 0.058, 0.6496, 0.9142], ["C", "2a", 0.0828, 0.2999, 0.7949], ["C", "2a", 0.1244, 0.9596, 0.6705], ["C", "2a", 0.1237, 0.7423, 0.3512], ["C", "2a", 0.1631, 0.0684, 0.2303], ["C", "2a", 0.1919, 0.5713, 0.9783], ["C", "2a", 0.191, 0.4374, 0.5093], ["C", "2a", 0.2149, 0.9377, 0.3191], ["C", "2a", 0.2219, 0.6524, 0.4439], ["C", "2a", 0.2523, 0.2545, 0.8558], ["C", "2a", 0.2709, 0.3156, 0.964], ["C", "2a", 0.3584, 0.7973, 0.4599], ["C", "2a", 0.3666, 0.4247, 0.8144], ["C", "2a", 0.3865, 0.3677, 0.2514], ["H", "2a", -0.0042, 0.8284, 0.9269], ["H", "2a", 0.091, 0.7589, 0.6887], ["H", "2a", 0.1054, 0.9689, 0.592], ["H", "2a", 0.0932, 0.4862, 0.5422], ["H", "2a", 0.1602, 0.2499, 0.4697], ["H", "2a", 0.2143, 0.1532, 0.9955], ["H", "2a", 0.2523, 0.9811, 0.7022], ["H", "2a", 0.241, 0.6829, 0.0446], ["H", "2a", 0.2832, 0.044, 0.8517], ["H", "2a", 0.2976, 0.4028, 0.5683], ["H", "2a", 0.3602, 0.4686, 0.3134], ["H", "2a", 0.3432, 0.6363, 0.8225], ["H", "2a", 0.3495, 0.3839, 0.7371], ["H", "2a", 0.4253, 0.5108, 0.2047], ["H", "2a", 0.4646, 0.7993, 0.5193], ["H", "2a", 0.4799, 0.2196, 0.2766], ["H", "2a", 0.4915, 0.3879, 0.8516], ["H", "2a", 0.4839, 0.1571, 0.0085], ["O", "2a", 0.2456, 0.2487, 0.1916], ["O", "2a", 0.3593, 0.971, 0.3857], ["O", "2a", 0.4357, 0.3306, 0.0158]], "relaxed_in": "r²SCAN+rVV10", "starting_structure": "a measured one from the Crystallography Open Database"}, "values": {"electron_mass_mₑ": 2.2, "electron_masses_by_direction_mₑ": {"at 25° from [101]": 1.3, "along b": 1.7, "at 3° from [10−1]": "over 50"}, "electron_density_of_states_mass_mₑ": 4.1, "effective_density_of_conduction_states_at_300_K_per_cm3": 2.1e+20, "conduction_bottom_at": "zone-boundary point k = (0, 0, 0.5)", "distance_to_the_next_conduction_band_eV": 0.01, "hole_mass_mₑ": 6.4, "hole_masses_by_direction_mₑ": {"at 7° from c": 3.3, "along b": 7.7, "at 7° from the normal to the bc plane": 28}, "hole_density_of_states_mass_mₑ": 9.7, "effective_density_of_valence_states_at_300_K_per_cm3": 7.6e+20, "valence_top_at": "near k = (0.5, 0.3, −0.5)", "distance_to_the_next_valence_band_eV": 0.0}, "ground_state": {"method": "r²SCAN+rVV10", "program": "dft", "energy_above_hull_meV_per_atom": 183, "magnetic_order": "none"}, "notes_on_the_results": {"notes": ["Electrons, whose edge lies at the zone-boundary point k = (0, 0, 0.5): 1.28 mₑ at 25° from [101], 1.72 along b and 160 at 3° from [10−1], with a harmonic mean of 2.19. Their density-of-states mass, with all bands and valleys, is 4.08 mₑ. At the edge's own wavevector, the next band lies 0.20 eV higher. Among the states within 0.1 eV of the edge, that vertical distance falls to about 0.01 eV.", "The remaining notes are on the crystal's structure and ground state.", "Its volume ends 5% smaller than in the measured structure from which it began. The calculation leaves out thermal and zero-point expansion."], "on_the_method": {"known_error": "We have no test on crystals of molecules or on bands as narrow as its holes', whose masses depend strongly on the functional, and whose real carriers often hop as small polarons."}}, "run_times": {"this_property": ["r²SCAN+rVV10 single point with band energies, 7 runs (74 atoms, 18 k-points): from 10 s (bands at 2 k-points) to 3.0 min (bands at 239 k-points) on 16 vCPUs, summing to 11 min.", "BoltzTraP2, band interpolation and Boltzmann transport (74 atoms, 4 bands, 640 irreducible k-points): 13 s on 4 vCPUs (Intel Xeon).", "Together these used 2.9 vCPU-hours."]}}